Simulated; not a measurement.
{"material": "amorphous SiO₂/largely crystalline HfO₂ with an oxide layer of 50% Ce and 50% Li", "family": "dipole layers between amorphous silica and largely crystalline hafnia", "design": {"dopant": "Li", "codopant": "Ce", "share": 50}, "added_cations_1e14_per_cm2": {"Ce": 3.63, "Li": 3.63}, "method": "Learned potentials made this structure. NEP89 quenched the two films, and PET-MAD relaxed them, and then, with every mass set to 25 u, melted the middle of the stack at 5000 K, held it at 3200 K for 4.5 ps, cooled it to 1400 K in 9 ps and then to 100 K, and relaxed it. r²SCAN at 500 eV (PAW, Γ point, dipole correction) then relaxed it for up to 12 steps, towards 0.12 eV/Å. Atoms tagged 0 stayed where the potentials put them, and those tagged 2 moved as one body. The undoped stacks' and crystalline oxides' values were calculated beforehand in the DFT code, with the same PAW files. A threshold shift is the vacuum step of a blank, which is the same stack with a layer of HfO₂, less this stack's.", "check_against_measurements": "This method missed its check: for six elements, differences between mean shifts were 0.32 V off, where 0.25 was allowed and predicting no change gives 0.44. That supports a large change's direction, and not its size. The other quantities are unchecked. No measured shift was compared for Ce. No measured shift was compared for Li.", "limits": "There is no silicon channel, gate metal or fixed charge, and the layer was put at the interface by hand. The potentials have no explicit long-range electrostatics. PET-MAD's energies favour large dipoles more than r²SCAN's do, so it probably exaggerates differences between layers. The slab's free faces can set its gap. The melt's height is fixed by an assumed volume for each oxide, which the added thickness mostly repeats.", "note": "This is one small glass. Its step scatters from glass to glass by 0.6 to 1.2 V, depending on the layer, so only the mean of many is a prediction. A state's shares are as the DFT code divides it among the atoms, and another division would give other shares.", "zero_of_the_shifts": "The blank only adds HfO₂ to HfO₂, which should shift nothing, yet its vacuum step lies 0.26 ± 0.05 V from that of the stack with no layer, for an unknown cause. So the zero of these shifts is unsure by about that much, and those from the blank were mostly more negative than the measured ones.", "threshold_shift_of_all_cells_V": {"mean": -0.729, "standard_error": 0.064, "cells": 121, "mean_from_the_stack_with_no_layer": -0.467}, "r2SCAN": {"vacuum_step_hafnia_less_silica_eV": -1.196, "slab_gap_eV": 1.368, "highest_filled_state_shares": {"Si": 0.0, "O": 0.93, "Hf": 0.06, "Li": 0.0, "Ce": 0.0}, "lowest_empty_state_shares": {"Si": 0.0, "O": 0.05, "Hf": 0.0, "Li": 0.0, "Ce": 0.95}, "threshold_shift_V": -1.109, "largest_force_left_eV_per_angstrom": 0.117, "dopants": {"Ce": {"effective_coordination_number": 4.92, "oxygen_bond_angstrom": 2.234, "share_of_its_oxygens_on_Si": 0.59, "share_of_its_oxygens_on_Hf": 0.55}, "Li": {"effective_coordination_number": 3.28, "oxygen_bond_angstrom": 1.95, "share_of_its_oxygens_on_Si": 0.53, "share_of_its_oxygens_on_Hf": 0.47}}, "Si_O_Si_bridges": 39, "oxygens_on_one_Si": 18, "O_O_bonds": 0}, "structure_from_the_learned_potentials": {"cell_angstrom": [10.5, 10.5, 29.0], "elements": "Si O Si Si Si O O Si O O Si O O O O O Si O Si O O O O Si O Si Si O O O O Si O O O Si Si Si O O O Si Si Si Si O Si O O O O O O Si O O Si O O O O O O O O O Si O O Si O O Hf Hf O O O O Hf O Hf O O O O O O O Hf O O O O Hf Hf O O O Hf Hf O O Hf Hf O O O Hf O O O O O O O Hf Hf O Hf O O O O O O O O Hf O Hf O Hf Hf O O Hf O Hf O Hf O Hf Hf O Li O Ce O O O Ce O Ce Li O O O O Ce O Li Li", "tags": "000101000001100001110101011000110100001110110110101011000011010011101011212221211122111211212222122122212211221122212211112211121211211221221111111111111111111111", "positions_angstrom": [[4.517, 4.554, 6.418], [3.075, 4.313, 7.112], [4.161, 9.939, 6.436], [1.501, 0.192, 14.639], [8.043, 7.101, 6.501], [4.234, 0.569, 10.442], [4.951, 3.144, 5.762], [3.866, 0.668, 8.916], [1.1, 3.578, 8.778], [8.564, 9.489, 8.867], [5.426, 1.963, 6.779], [10.15, 8.695, 12.783], [7.973, 4.629, 12.211], [9.339, 2.092, 8.507], [1.422, 2.11, 6.671], [8.844, 5.83, 5.905], [1.598, 0.598, 7.252], [9.34, 0.163, 11.278], [5.44, 0.288, 11.471], [6.816, 0.029, 10.612], [9.036, 8.365, 6.563], [5.04, 4.586, 12.184], [6.899, 2.22, 7.344], [7.749, 10.45, 15.253], [2.257, 0.732, 8.73], [5.138, 5.939, 11.336], [8.221, 9.754, 10.435], [7.51, 6.721, 7.999], [4.508, 1.939, 8.133], [8.569, 0.456, 6.61], [2.319, 4.51, 14.378], [9.102, 7.54, 12.295], [5.689, 4.797, 7.525], [5.476, 7.627, 17.843], [2.621, 10.382, 6.216], [6.006, 6.187, 8.298], [9.541, 4.578, 6.62], [8.461, 1.982, 7.125], [4.132, 7.784, 14.05], [5.759, 5.92, 9.86], [8.174, 8.309, 11.192], [9.264, 9.726, 7.4], [5.396, 6.441, 16.679], [0.724, 4.524, 14.474], [1.624, 3.633, 7.225], [0.458, 0.698, 13.381], [9.753, 10.262, 12.813], [5.227, 0.574, 5.964], [6.031, 6.907, 12.387], [0.638, 4.596, 6.361], [6.369, 6.831, 15.475], [5.017, 7.252, 7.577], [8.418, 0.004, 13.74], [4.677, 7.899, 12.568], [9.304, 4.631, 8.254], [4.519, 5.859, 5.427], [5.155, 7.275, 5.95], [0.322, 10.137, 7.444], [5.484, 1.503, 12.491], [1.854, 9.179, 14.19], [6.736, 7.377, 5.566], [2.359, 2.595, 11.9], [4.384, 8.617, 5.529], [4.37, 9.854, 8.075], [0.299, 6.036, 14.902], [9.843, 3.614, 10.716], [9.525, 4.728, 11.882], [8.979, 3.137, 6.103], [5.069, 9.4, 12.221], [10.008, 3.449, 9.139], [3.721, 9.577, 16.294], [9.862, 6.288, 11.572], [3.783, 2.928, 22.052], [3.804, 9.242, 18.333], [9.026, 1.517, 21.567], [3.785, 1.556, 23.527], [2.036, 4.046, 21.75], [5.692, 10.187, 17.852], [0.284, 2.932, 22.048], [0.319, 2.286, 19.922], [5.596, 1.331, 19.43], [8.414, 7.043, 13.684], [5.532, 1.518, 21.566], [3.781, 6.816, 23.498], [4.852, 2.001, 17.6], [9.328, 10.246, 18.38], [0.704, 0.213, 16.04], [2.038, 9.303, 21.738], [9.13, 6.428, 19.468], [2.068, 2.905, 17.924], [7.284, 4.376, 23.571], [2.132, 7.878, 17.781], [3.78, 4.374, 23.573], [0.287, 8.186, 22.019], [5.532, 5.524, 23.136], [9.032, 4.043, 21.756], [0.133, 3.384, 15.463], [3.79, 9.612, 23.557], [9.037, 0.262, 23.144], [0.448, 9.419, 17.564], [5.532, 4.044, 21.76], [0.286, 4.376, 23.565], [7.286, 8.183, 22.023], [5.678, 6.296, 19.499], [0.283, 6.816, 23.49], [5.529, 6.771, 21.544], [3.9, 2.747, 19.925], [8.989, 7.066, 15.693], [5.541, 9.301, 21.741], [2.036, 6.776, 21.54], [7.932, 9.044, 16.032], [8.41, 5.154, 15.841], [7.281, 1.558, 23.528], [0.288, 9.614, 23.557], [0.286, 1.557, 23.518], [8.871, 1.591, 19.436], [3.788, 8.184, 22.02], [7.281, 6.816, 23.499], [8.789, 3.146, 16.065], [3.942, 0.198, 19.74], [5.782, 5.136, 17.584], [0.013, 4.137, 13.023], [9.028, 6.772, 21.541], [7.29, 9.613, 23.562], [7.419, 5.429, 19.664], [0.256, 7.929, 19.851], [7.191, 2.641, 19.943], [2.035, 5.524, 23.129], [7.311, 0.193, 19.644], [7.281, 2.93, 22.054], [1.952, 10.383, 18.442], [4.581, 0.9, 15.904], [9.033, 5.524, 23.131], [3.865, 6.121, 16.243], [7.177, 7.967, 19.865], [5.539, 0.262, 23.145], [2.04, 1.52, 21.565], [1.97, 6.672, 19.423], [9.036, 9.301, 21.739], [2.039, 0.262, 23.143], [3.764, 7.916, 19.908], [2.268, 1.595, 19.474], [7.454, 9.195, 18.279], [0.153, 8.129, 16.078], [0.339, 3.638, 18.454], [8.239, 1.176, 16.125], [2.258, 7.466, 15.263], [6.144, 0.109, 14.937], [3.651, 5.464, 19.136], [8.702, 7.416, 17.777], [6.828, 5.064, 13.94], [7.429, 3.173, 14.487], [3.782, 3.951, 17.416], [0.588, 2.38, 12.095], [3.864, 7.001, 11.441], [4.604, 2.904, 15.225], [9.086, 2.967, 18.0], [2.853, 1.099, 14.655], [3.65, 2.956, 13.218], [0.359, 5.439, 19.068], [5.485, 8.668, 15.108], [6.967, 1.692, 13.482]]}, "structure_after_r2SCAN": {"cell_angstrom": [10.5, 10.5, 29.0], "elements": "Si O Si Si Si O O Si O O Si O O O O O Si O Si O O O O Si O Si Si O O O O Si O O O Si Si Si O O O Si Si Si Si O Si O O O O O O Si O O Si O O O O O O O O O Si O O Si O O Hf Hf O O O O Hf O Hf O O O O O O O Hf O O O O Hf Hf O O O Hf Hf O O Hf Hf O O O Hf O O O O O O O Hf Hf O Hf O O O O O O O O Hf O Hf O Hf Hf O O Hf O Hf O Hf O Hf Hf O Li O Ce O O O Ce O Ce Li O O O O Ce O Li Li", "tags": "000101000001100001110101011000110100001110110110101011000011010011101011212221211122111211212222122122212211221122212211112211121211211221221111111111111111111111", "positions_angstrom": [[4.517, 4.554, 6.418], [3.075, 4.313, 7.112], [4.161, 9.939, 6.436], [1.616, 0.108, 14.635], [8.043, 7.101, 6.501], [4.282, 0.578, 10.433], [4.951, 3.144, 5.762], [3.866, 0.668, 8.916], [1.1, 3.578, 8.778], [8.564, 9.489, 8.867], [5.426, 1.963, 6.779], [10.222, 8.67, 12.823], [8.036, 4.668, 12.175], [9.339, 2.092, 8.507], [1.422, 2.11, 6.671], [8.844, 5.83, 5.905], [1.598, 0.598, 7.252], [9.391, 0.122, 11.293], [5.457, 0.257, 11.49], [6.84, -0.071, 10.673], [9.036, 8.365, 6.563], [5.143, 4.586, 12.217], [6.899, 2.22, 7.344], [7.85, 10.435, 15.28], [2.257, 0.732, 8.73], [5.195, 5.929, 11.348], [8.27, 9.709, 10.454], [7.51, 6.721, 7.999], [4.508, 1.939, 8.133], [8.569, 0.456, 6.61], [2.385, 4.55, 14.355], [9.202, 7.506, 12.306], [5.689, 4.797, 7.525], [5.661, 7.546, 17.869], [2.621, 10.382, 6.216], [6.006, 6.187, 8.298], [9.541, 4.578, 6.62], [8.461, 1.982, 7.125], [4.229, 7.669, 14.072], [5.767, 5.908, 9.855], [8.286, 8.25, 11.181], [9.264, 9.726, 7.4], [5.573, 6.388, 16.694], [0.789, 4.498, 14.454], [1.624, 3.633, 7.225], [0.568, 0.636, 13.389], [9.831, 10.236, 12.828], [5.227, 0.574, 5.964], [6.09, 6.938, 12.347], [0.638, 4.596, 6.361], [6.509, 6.842, 15.481], [5.017, 7.252, 7.577], [8.517, 0.023, 13.765], [4.705, 7.873, 12.577], [9.304, 4.631, 8.254], [4.519, 5.859, 5.427], [5.155, 7.275, 5.95], [0.322, 10.137, 7.444], [5.543, 1.473, 12.51], [1.993, 9.093, 14.202], [6.736, 7.377, 5.566], [2.425, 2.591, 11.914], [4.384, 8.617, 5.529], [4.37, 9.854, 8.075], [0.346, 6.009, 14.859], [9.876, 3.596, 10.716], [9.598, 4.713, 11.881], [8.979, 3.137, 6.103], [4.993, 9.398, 12.247], [10.008, 3.449, 9.139], [3.924, 9.512, 16.292], [9.993, 6.264, 11.596], [4.011, 2.86, 22.053], [4.01, 9.188, 18.352], [9.254, 1.449, 21.568], [4.013, 1.487, 23.528], [2.264, 3.978, 21.751], [5.902, 10.078, 17.929], [0.512, 2.863, 22.048], [0.54, 2.233, 19.919], [5.807, 1.24, 19.445], [8.491, 7.006, 13.681], [5.76, 1.449, 21.567], [4.009, 6.747, 23.498], [4.983, 1.859, 17.603], [9.549, 10.204, 18.388], [0.853, 0.1, 16.053], [2.266, 9.234, 21.739], [9.342, 6.367, 19.468], [2.278, 2.842, 17.91], [7.512, 4.308, 23.572], [2.351, 7.804, 17.775], [4.008, 4.305, 23.573], [0.514, 8.117, 22.019], [5.76, 5.456, 23.137], [9.26, 3.974, 21.756], [0.216, 3.356, 15.452], [4.017, 9.543, 23.557], [9.264, 0.193, 23.145], [0.655, 9.326, 17.618], [5.759, 3.975, 21.761], [0.514, 4.308, 23.566], [7.514, 8.114, 22.024], [5.911, 6.226, 19.513], [0.511, 6.747, 23.491], [5.757, 6.702, 21.545], [4.125, 2.679, 19.926], [9.118, 7.046, 15.702], [5.769, 9.232, 21.742], [2.264, 6.707, 21.541], [8.121, 9.037, 16.046], [8.504, 5.139, 15.846], [7.509, 1.489, 23.529], [0.516, 9.545, 23.557], [0.513, 1.488, 23.518], [9.09, 1.535, 19.435], [4.016, 8.115, 22.021], [7.509, 6.748, 23.5], [8.884, 3.146, 16.099], [4.141, 0.126, 19.775], [5.997, 5.064, 17.557], [0.064, 4.08, 13.019], [9.256, 6.704, 21.542], [7.518, 9.544, 23.563], [7.647, 5.352, 19.65], [0.478, 7.895, 19.828], [7.4, 2.567, 19.935], [2.263, 5.456, 23.13], [7.541, 0.121, 19.678], [7.509, 2.861, 22.054], [2.168, 10.334, 18.425], [4.675, 0.867, 15.872], [9.261, 5.455, 23.132], [4.046, 6.052, 16.259], [7.403, 7.886, 19.87], [5.766, 0.193, 23.146], [2.267, 1.451, 21.566], [2.201, 6.603, 19.429], [9.264, 9.232, 21.74], [2.267, 0.193, 23.143], [3.974, 7.859, 19.915], [2.486, 1.542, 19.471], [7.676, 9.149, 18.304], [0.334, 8.027, 16.136], [0.548, 3.574, 18.449], [8.285, 1.182, 16.159], [2.367, 7.347, 15.274], [6.247, 0.045, 14.946], [3.866, 5.404, 19.141], [8.879, 7.35, 17.779], [6.933, 5.075, 13.937], [7.523, 3.184, 14.48], [4.008, 3.873, 17.407], [0.66, 2.347, 12.112], [3.892, 6.952, 11.466], [4.669, 2.896, 15.292], [9.286, 2.93, 18.002], [2.957, 1.039, 14.633], [3.721, 2.955, 13.216], [0.579, 5.394, 19.06], [5.478, 8.655, 15.176], [7.067, 1.691, 13.454]]}, "run_times": ["melt and quench of 2 cells with the learned potential PET-MAD, 64 runs (162 atoms): 2,129 to 5,358 s each on 4 vCPUs (AMD EPYC, Intel Xeon).", "r²SCAN relaxation, 128 runs (162 atoms): 332 to 5,263 s each on 16 vCPUs (AMD EPYC, Intel Xeon).", "HSE06 single point, 4 runs (162 atoms): 456 to 1,578 s each on 16 vCPUs (AMD EPYC, Intel Xeon)."]}